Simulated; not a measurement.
{"formula": "Y6RuSn2", "space_group": "P-62m", "property": "plasma frequency and Fermi velocity", "method": {"name": "r²SCAN", "program": "The DFT code and BoltzTraP2 26.3.1", "known_error": "In our tests on 28 metals, its plasma frequencies missed the measured ones by 13% in the median and were mostly too high, most of all in the magnets Fe and FeSn, at 1.7 and 2.6 times the measured."}, "notes": ["BoltzTraP2 interpolated the bands from 80 irreducible k-points. The sums over the Fermi surface are at 300 K, without spin–orbit coupling. The plasma frequency is Drude's, unscreened. All electrons are taken to have one mean free path λ, which isn't calculated. Correlations that make electrons heavier are left out.", "These are the figures of the magnetic order that is given, and can change much with that order."], "caution": "The crystal's structure or ground state is in some doubt; see the notes after the results.", "structure": {"cell": {"a": 8.161, "c": 4.317}, "sites": [["Y", "3f", 0.4027, 0, 0], ["Y", "3g", 0.76, 0, 0.5], ["Ru", "1a", 0, 0, 0], ["Sn", "2d", "1/3", "2/3", 0.5]], "relaxed_in": "r²SCAN", "starting_structure": "a calculated one from the Alexandria database"}, "values": {"plasma_frequency_eV": 1.58, "rms_fermi_velocity_1e5_m_per_s": 2.44, "resistivity_times_mean_free_path_1e-16_ohm_m2": 54.7, "lowest_plasma_frequency_eV": 1.31, "highest_plasma_frequency_eV": 2.0, "resistivity_times_mean_free_path_along_best_axis_1e-16_ohm_m2": 35.3, "resistivity_times_mean_free_path_along_worst_axis_1e-16_ohm_m2": 75.4, "spin_polarisation_of_current_percent": 4}, "ground_state": {"method": "r²SCAN", "program": "dft", "energy_above_hull_meV_per_atom": 44, "magnetic_order": "ferrimagnetic", "kind_of_order_is_decided_in_this_method": false}, "notes_on_the_results": {"notes": ["The plasma frequency is 1.31 eV in the ab plane and 2.00 along c, with a root mean square of 1.58.", "The resistivity times λ is 75.4 × 10⁻¹⁶ Ω m² in the ab plane and 35.3 along c, with a harmonic mean of 54.7.", "The mean plasma frequency is 1.13 eV for the majority spin and 1.09 eV for the minority spin, which add in squares. In these sums the two spins have 0.23 and 0.21 states per eV and atom, with root-mean-square velocities of 2.43 and 2.44 × 10⁵ m/s. With one relaxation time, the current's spin polarisation is 4%, in favour of the majority spin.", "The remaining notes are on the crystal's structure and ground state.", "The magnetic order is undecided, since the lowest states are too close to rank with confidence. DFT often gives a metal weak moments that the real one lacks, so this one's may not be real."]}, "run_times": {"this_property": ["r²SCAN single point with band energies, 3 runs (9 atoms, 432 k-points, spin-polarised): from 36 s (bands at 80 k-points) to 62 s (bands at 320 k-points) on 16 vCPUs (AMD EPYC), summing to 2.3 min.", "BoltzTraP2, band interpolation and Boltzmann transport, 2 runs (9 atoms, 13 bands): 5 s (42 irreducible k-points) and 5 s (80 irreducible k-points) on 4 vCPUs (AMD EPYC).", "Together these used 38 vCPU-minutes."]}}